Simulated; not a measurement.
{"formula": "Zr10In3Bi3", "space_group": "P-62m", "property": "Bader charges", "method": {"name": "r²SCAN, with Bader's analysis of the density", "program": "our DFT code", "known_error": "In our tests on over 100 crystals, our DFT code's and VASP's mean charges of an element differed by 0.01 e in the median, and by about 0.3 e at most, in perchlorates, where our DFT code's match a calculation with all the electrons."}, "notes": ["Sites are numbered by element in the order of the structure's list, and are given only where an element's atoms differ by 0.05 e or more.", "A Bader charge is not an oxidation state: in a salt it's usually smaller, and in an alloy it also counts how the atoms share the space.", "Our own script averages the atoms' charges, and gives any maximum of the density on a bond between two like atoms of a non-metal or metalloid to those atoms.", "Electrons between the atoms, as in an electride, count as an atom's unless the density has a maximum there.", "The values leave out spin–orbit coupling."], "structure": {"cell": {"a": 8.601, "c": 5.828}, "sites": [["Zr", "3f", 0.2489, 0, 0], ["Zr", "3g", 0.7579, 0, 0.5], ["Zr", "4h", "1/3", "2/3", 0.2453], ["In", "3f", 0.6115, 0, 0], ["Bi", "3g", 0.3947, 0, 0.5]], "relaxed_in": "r²SCAN", "starting_structure": "a calculated one, made by putting other elements into a structure from the Materials Project or the Crystallography Open Database and relaxing it with the learned potential PET-OMat"}, "values": {"mean_charges_e": {"Zr": 0.98, "In": -1.63, "Bi": -1.64}, "charges_of_unlike_sites_e": {"Zr1": 1.07, "Zr2": 0.94, "Zr3": 0.94}, "mean_basin_volumes_Å3": {"Zr": 19.2, "In": 28.8, "Bi": 31.6}}, "ground_state": {"method": "r²SCAN", "program": "our DFT code", "energy_above_hull_meV_per_atom": 0, "magnetic_order": "none"}, "run_times": {"this_property": ["Our DFT code, r²SCAN single point with Bader charges (16 atoms, 324 k-points): 73 s on 4 vCPUs (AMD EPYC)."]}}